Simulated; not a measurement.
{"formula": "NaDy(SO4)2·H2O", "space_group": "P3_121", "property": "effective masses", "method": {"name": "r²SCAN without spin–orbit coupling or phonons, as the bare bands' conductivity masses, averaged over each edge's carriers at 300 K", "program": "Our DFT code and BoltzTraP2 26.3.1"}, "notes": ["A carrier's mass is the harmonic mean over directions.", "The distance to the next band is the least at one k-point, among the states within 0.1 eV of the edge.", "Real 4f levels, which are left out, can lie within the gap, and then take the place of a band edge.", "Values are capped at 50 mₑ. A heavier mass is only rough, and the interpolation's noise can make it far too light.", "The remaining notes are on the crystal's structure and ground state.", "Dy is calculated as trivalent, with its 4f electrons held in the core, so their moment and levels are left out. Its PAW file is pslibrary's, regenerated with an added f projector that was set by agreement with VASP.", "The gap in r²SCAN is usually too narrow, but the 4f levels that are left out, above all Pr's and Tb's, can really lie inside a wide gap, and make the real one narrower still."], "caution": "Some of these results are doubtful; see the notes after them.", "values": {"electron_mass_mₑ": 0.56, "electron_masses_by_direction_mₑ": {"in the ab plane": 0.57, "along c": 0.54}, "electron_density_of_states_mass_mₑ": 0.55, "effective_density_of_conduction_states_at_300_K_per_cm3": 1e+19, "conduction_bottom_at": "Γ", "distance_to_the_next_conduction_band_eV": 0.51, "hole_mass_mₑ": 9.8, "hole_masses_by_direction_mₑ": {"in the ab plane": 6.7, "along c": "over 50"}, "hole_density_of_states_mass_mₑ": 19, "effective_density_of_valence_states_at_300_K_per_cm3": 2.1e+21, "valence_top_at": "Γ", "distance_to_the_next_valence_band_eV": 0.0}, "structure": {"cell": {"a": 6.827, "c": 12.661}, "sites": [["Na", "3a", 0.4739, 0, "1/3"], ["Dy", "3b", 0.4374, 0, "5/6"], ["H", "6c", 0.0406, 0.9503, 0.5442], ["S", "6c", 0.0142, 0.4572, 0.4069], ["O", "3b", 0.089, 0, "5/6"], ["O", "6c", 0.1254, 0.3839, -0.0043], ["O", "6c", 0.1331, 0.6496, 0.3332], ["O", "6c", 0.1284, 0.6214, 0.8508], ["O", "6c", 0.1736, 0.4148, 0.4677]], "relaxed_in": "r²SCAN", "starting_structure": "a calculated one from the Materials Project"}, "ground_state": {"method": "r²SCAN", "program": "our DFT code", "energy_above_hull_meV_per_atom": 0, "magnetic_order_without_4f_moments": "none"}, "notes_on_the_results": {"notes": ["Holes, whose edge lies at Γ: 6.73 mₑ in the ab plane and 100 along c, with a harmonic mean of 9.77. Their density-of-states mass, with all bands and valleys, is 19.0 mₑ. At the edge's own wavevector, the next band lies 0.04 eV lower. Among the states within 0.1 eV of the edge, that vertical distance falls to zero."], "on_the_method": {"known_error": "We have no test on bands as narrow as its holes', whose masses depend strongly on the functional, and whose real carriers often hop as small polarons."}}, "run_times": {"this_property": ["Our DFT code, r²SCAN single point with band energies, 5 runs (45 atoms, 36 k-points): from 26 s (bands at 24 k-points) to 3.4 min (bands at 320 k-points) on 16 vCPUs (AMD EPYC), summing to 8.6 min.", "Our DFT code, r²SCAN single point with band energies (45 atoms, 36 k-points, bands at 1 k-point): 27 s on 4 vCPUs (AMD EPYC).", "BoltzTraP2, band interpolation and Boltzmann transport (45 atoms, 14 bands, 152 irreducible k-points): 7 s on 4 vCPUs (AMD EPYC).", "Together these used 2.3 vCPU-hours."]}}